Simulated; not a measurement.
{"formula": "SrLaAu2", "space_group": "Fm-3m", "property": "optical response and colour of a metal", "method": {"name": "r²SCAN", "program": "dft", "known_error": "In our tests on 21 metals, its reflectance near 633 nm missed the measured one by 4 percentage points in the median, but by 19 to 28 in copper, TiN and AuAl₂, and in an earlier test by 38 in VN."}, "notes": ["The spectrum is that of independent particles, without local fields or spin–orbit coupling. The free electrons' damping isn't calculated, but taken as 0.1 eV. The transitions between bands are smeared by 0.1 eV, and their lifetimes, which would smooth peaks and dips, are left out.", "A reflectance is a flat surface's at normal incidence, and the colour is that of its mirror reflection in daylight. They and ε are means over polarisations. The film is free-standing and has that mean ε, and the sunlight is AM1.5G. The sphere is far smaller than the wavelength, and a value for a range is a mean over photon energy. The dip is the lowest clear local minimum from 390 to 750 nm, and its place is only rough.", "r²SCAN puts the filled d bands of Au too high, so any transitions from them begin too low, in a true metal by some tenths of an eV. r²SCAN misplaces the f levels of La, so the transitions from or to them are unreliable.", "The lowest plasmon is taken as the first energy at which ε₁ rises through zero with an ε₂ under 2, or under 5 if that zero is sharp. The strongest peak of energy loss can lie far higher. Over 8 eV ε₁ often grazes zero, so the plasmon can be many eV wide, and another zero could have counted. Its energy hasn't been tested against measurement."], "structure": {"cell": {"a": 7.551}, "sites": [["Sr", "4a", 0, 0, 0], ["La", "4b", 0.5, 0.5, 0.5], ["Au", "8c", 0.25, 0.25, 0.25]], "relaxed_in": "r²SCAN", "starting_structure": "a calculated one from the Alexandria database"}, "values": {"unscreened_plasma_energy_of_free_electrons_eV": 4.99, "lowest_plasmon_eV": 9.32, "interband_onset_eV": null, "reflectance_percent": {"450 nm": 21, "550 nm": 54, "633 nm": 68, "650 nm": 67}, "permittivity_at_633_nm": {"ε1": -9.3, "ε2": 8.7}, "dip_in_reflectance": {"wavelength_nm": 420, "reflectance_percent": 16}, "interband_ε2": {"0.5 eV": 81, "0.75 eV": 28, "1 eV": 13, "1.25 eV": 11, "1.5 eV": 11, "2 eV": 7.2, "3 eV": 3.0, "5 eV": 6.2}, "plasmonic_quality_−ε1/ε2_at_633_nm": 1.1, "colour_CIELAB": {"L*": 80, "a*": -1, "b*": 38, "C*": 38}, "sunlight_absorbed_by_an_opaque_piece_percent": 39, "daylight_through_a_10_nm_film_percent": 56, "absorption_of_a_small_sphere_in_water_um2_per_um3": {"400 to 700 nm": 36, "700 to 1350 nm": 8.0}, "mean_interband_ε2_from_800_to_2500_nm": 24}, "ground_state": {"method": "r²SCAN", "program": "dft", "energy_above_hull_meV_per_atom": 51, "magnetic_order": "none"}, "notes_on_the_results": {"notes": ["The mean ε₁ first rises through zero at 2.71 eV, but with an ε₂ of 3.1 that is too damped to count as a plasmon. With such a loss a zero counts only if its width is under a fifth of its energy, and this one's width is 0.62 eV. The lowest zero that is sharp, or has little loss, is the plasmon at 9.32 eV.", "Up to 8 eV, the mean ε₂ of the transitions between bands has local peaks of 82 at 0.5 eV, 12 at 3.7 eV and 6.8 at 5.5 eV. It is already over 1 at 0.3 eV, the lowest energy that is looked at, so no onset is given. A clear window, in which it stays under 1 just above the plasmon, is looked for only where the plasmon lies under 5 eV.", "Between 0.5 and 5 eV, a small sphere of it in water absorbs with its most prominent peak at 2.49 eV, where its cross-section for each volume is 64 μm² per μm³ and ε is −2.3 + 3.8i. The sphere's plasmon needs ε₁ near −3.5 and a small ε₂.", "The remaining notes are on the crystal's structure and ground state.", "Another structure of this formula, one from Alexandria in space group Amm2, lies 28 meV per atom below the crystal."]}, "run_times": {"this_property": ["r²SCAN single point with independent-particle optics (4 atoms, 8×8×8 k-mesh, 79 bands, k·p interpolation between the k-points): 31 s on 4 vCPUs (Intel Xeon)."]}}